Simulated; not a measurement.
{"formula": "Si", "space_group": "Fd-3m", "property": "point defect", "of": {"defect": "interstitial Ru"}, "method": {"name": "HSE06 supercell at one k-point, with the atoms relaxed from where r²SCAN left them after a search in PBEsol, and corrected for its size, with r²SCAN's changes of energy in a larger supercell of 128 atoms", "program": "VASP 6.6.1, with our DFT code for the band gap and the permittivities, our DFT code for the step to the valence-band top, and pydefect 0.10.1 for the correction", "known_error": "Twelve levels of V to Ni in five semiconductors, none an oxide or halide, lay 0.2 eV too near the valence band on average and up to 0.75; those tests had no larger supercell, no relaxation in the hybrid and no 4d or 5d guest. This method failed a later check on impurities of many sorts, though it would have passed without the cases in Ge. It missed 11 of 52 measured levels, and we allowed at most a fifth. With each missed one put at a band edge, it was off by 17% of the gap on average, and a guess of mid-gap by 24%. That leaves out 54 more, which it hadn't settled or hadn't been run for. Of the 33 in hosts other than Ge it missed 2, and was off by 9%, against that guess's 24%. Any check of this hybrid's levels against measurement, here or in the notes, used r²SCAN's step from the supercell's highest filled level to the valence-band top. None was repeated with the hybrid's own step, which is used here. That step is calculated in our DFT code, and is taken to be the same in VASP."}, "notes": ["Where Ru has a partly filled d or f shell, its levels are less sure, since its starting structures and spins come from semilocal functionals, and a hybrid too can misplace such a shell.", "Each charge's spin was chosen at a k-point that splits degenerate levels, and in PBEsol unless another came close there, so a higher one may be the true one. Only its likeliest places were calculated, so a lower one may have been missed. Only the nearest neighbours are listed, so longer bonds may be left out."], "caution": "Some of these results are doubtful; see the notes after them.", "values": {"host_band_gap_eV": 1.15, "stable_charges": [1, 0, -1], "transition_levels": [{"charges": "+1/0", "above_valence_band_eV": 0.14, "below_conduction_band_eV": 1.01}, {"charges": "0/-1", "above_valence_band_eV": 1.13, "below_conduction_band_eV": 0.01}]}, "measured": ["Measured on Si (Fd-3m): defect level above the valence band 0.26 eV (for Ru, donor, probably interstitial, activation energy).", "Measured on Si (Fd-3m): defect level above the valence band 0.26 eV (for Ru, donor, interstitial (uncertain)).", "Measured on Si (Fd-3m): defect level above the valence band 0.26 eV (single crystal, for Ru, donor, interstitial, DLTS).", "Measured on Si (Fd-3m): defect level below the conduction band 0.22 eV (for Ru, acceptor, interstitial).", "Measured on Si (Fd-3m): defect level below the conduction band 0.14 eV (single crystal, for Ru, acceptor, interstitial, DLTS)."], "structure": {"origin_choice": 2, "cell": {"a": 5.444}, "sites": [["Si", "8a", 0.125, 0.125, 0.125]], "relaxed_in": "r²SCAN", "starting_structure": "a measured one from the Crystallography Open Database"}, "ground_state": {"method": "r²SCAN", "program": "our DFT code", "energy_above_hull_meV_per_atom": 0, "magnetic_order": "none"}, "notes_on_the_results": {"notes": ["Charges from +4 to −2 were calculated, in a supercell of 54 atoms whose images lie 11.5 Å apart. There, at one mean-value k-point, away from Γ, VASP relaxed 19 defect structures with PBEsol, and then, with r²SCAN, the best at each charge that the defect held. A relaxation stops, often at its first step in the second functional, once it is predicted to gain under 4 meV more in the first or 8 meV in the second, and that gain is counted. One that runs out of steps may have up to 50 meV left. The size correction (after Kumagai and Oba) uses a static permittivity of 11.7.", "VASP then relaxed the perfect cell and seven of the defect's structures in HSE06, on the same lattice. The perfect cell's atoms hardly moved. The valence-band top is the perfect cell's highest level, moved by HSE06's own step from its k-point to the true top, and the gap of 1.1 eV is HSE06's by our DFT code. The step from the perfect cell's highest filled level to the valence-band top is 0.23 eV, by two HSE06 runs in our DFT code on r²SCAN's structures: the perfect supercell at its one k-point, and the crystal's own cell on a k-mesh. Having only one k-point shifts that level, usually downwards through the exact exchange, and counting the step from it cancels that error.", "With r²SCAN, VASP also relaxed the states that are stable or nearly so in a larger supercell, of 128 atoms whose images lie 15.4 Å apart, and corrected them likewise. That changed their energies by −0.04 eV at +2, +0.07 eV at +1, 0.00 eV at 0 and +0.01 eV at −1. HSE06 wasn't run in that cell, and its energies at those charges are given the same changes.", "As the Fermi level rises through the gap, the defect's charge goes from +1 to 0, then −1. (+1/0) lies 0.14 eV above the valence-band top and 1.01 eV below the conduction-band bottom. (0/−1) lies 1.13 eV above the valence-band top and 0.01 eV below the conduction-band bottom.", "Counting from the valence-band top, the study from r²SCAN's energies, in the same gap, has (+1/0) at 0.27 eV; (0/−1) at 1.08 eV.", "At a charge of +1, with one unpaired electron and 75% of the atoms' spin on one Ru, it has 10 Si at 2.42 to 2.78 Å. At a charge of 0, with two unpaired electrons and 75% of the atoms' spin on one Ru, it has 10 Si at 2.42 to 2.74 Å. At a charge of −1, with one unpaired electron and 76% of the atoms' spin on one Ru, it has 10 Si at 2.41 to 2.72 Å.", "In HSE06 some of the charge is in a band at a charge of +3, so that state is left out.", "The defect's own relaxation in HSE06 gained 0.01 eV at +4, 0.01 eV at +2, 0.01 eV at +1, 0.00 eV at 0, 0.01 eV at −1 and 0.01 eV at −2.", "The level (0/−1) lies so near the conduction-band bottom that the charge −1 may not be stable.", "The functionals r²SCAN and HSE06 agree that this defect can turn positive (a donor level) or negative (an acceptor level), and that it is stable at a charge of +1, 0 and −1. A level counts here however deep it is, and needn't dope the crystal. Of the levels that can be compared, (+1/0) differs most: r²SCAN and HSE06 put it 23% and 12% of the way up their gaps, and differ by 11% of the gap. These results aren't independent: the hybrid starts from r²SCAN's structures and spins and tries no other charge, and r²SCAN takes HSE06's band edges. The defect wasn't calculated in DD-RSH-CAM.", "The remaining notes are on the crystal's structure and ground state.", "At its size, the gap in r²SCAN is typically 20 to 40% too narrow, by our tests, and can be under half the real one."]}, "run_times": {"this_property": ["Our DFT code, r²SCAN single point (2 atoms, 6×6×6 k-mesh): 5 s on 4 vCPUs (Intel Xeon).", "Our DFT code, HSE06 single point with band energies (2 atoms, 7×7×7 k-mesh, bands at 3 k-points): 4 s on 16 vCPUs (Intel Xeon).", "Our DFT code, r²SCAN single point with band energies (2 atoms, 432 k-points, bands at 4 k-points): 5 s on 4 vCPUs (Intel Xeon).", "Our DFT code, r²SCAN DFPT Γ-point phonons, permittivity and Born charges with their ground state (2 atoms, 7×7×7 k-mesh, 12×12×12 k-mesh for the density and further k-points of its own for the field's response): 14 s on 4 vCPUs (Intel Xeon).", "pydefect, finite-size charge corrections, 33 runs: 2 to 4 s each on 4 vCPUs, summing to 77 s.", "Our DFT code, HSE06 single point of the perfect supercell for the step to the valence-band top (54 atoms, 1 k-point): 16 s on 16 vCPUs (Intel Xeon).", "Our DFT code, HSE06 single point with band edges for the step to the valence-band top (2 atoms, 576 k-points): 12 s on 16 vCPUs (Intel Xeon).", "Its runs, timed or not, include those on the perfect crystal, and the semilocal search for the defect's structures."]}}